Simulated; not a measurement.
{"material": "amorphous SiO₂/largely crystalline HfO₂ with an oxide layer of 50% Ba and 50% Sc", "family": "dipole layers between amorphous silica and largely crystalline hafnia", "design": {"dopant": "Sc", "codopant": "Ba", "share": 50}, "added_cations_1e14_per_cm2": {"Ba": 3.63, "Sc": 3.63}, "method": "Learned potentials made this structure. NEP89 quenched the two films, and PET-MAD relaxed them, and then, with every mass set to 25 u, melted the middle of the stack at 5000 K, held it at 3200 K for 4.5 ps, cooled it to 1400 K in 9 ps and then to 100 K, and relaxed it. r²SCAN at 500 eV (PAW, Γ point, dipole correction) then relaxed it for up to 12 steps, towards 0.12 eV/Å. Atoms tagged 0 stayed where the potentials put them, and those tagged 2 moved as one body. The undoped stacks' and crystalline oxides' values were calculated beforehand in the DFT code, with the same PAW files. A threshold shift is the vacuum step of a blank, which is the same stack with a layer of HfO₂, less this stack's.", "check_against_measurements": "This method missed its check: for six elements, differences between mean shifts were 0.32 V off, where 0.25 was allowed and predicting no change gives 0.44. That supports a large change's direction, and not its size. The other quantities are unchecked. No measured shift was compared for Ba. Measured with Sc alone, in other stacks: −0.05 V for a whole film of its oxide, with fixed charge taken out (Adachi et al., ECS Transactions 11(4), 157, 2007).", "limits": "There is no silicon channel, gate metal or fixed charge, and the layer was put at the interface by hand. The potentials have no explicit long-range electrostatics. PET-MAD's energies favour large dipoles more than r²SCAN's do, so it probably exaggerates differences between layers. The slab's free faces can set its gap. The melt's height is fixed by an assumed volume for each oxide, which the added thickness mostly repeats.", "note": "This is one small glass. Its step scatters from glass to glass by 0.6 to 1.2 V, depending on the layer, so only the mean of many is a prediction. A state's shares are as the DFT code divides it among the atoms, and another division would give other shares.", "zero_of_the_shifts": "The blank only adds HfO₂ to HfO₂, which should shift nothing, yet its vacuum step lies 0.26 ± 0.05 V from that of the stack with no layer, for an unknown cause. So the zero of these shifts is unsure by about that much, and those from the blank were mostly more negative than the measured ones.", "threshold_shift_of_all_cells_V": {"mean": -0.88, "standard_error": 0.081, "cells": 128, "mean_from_the_stack_with_no_layer": -0.615}, "r2SCAN": {"vacuum_step_hafnia_less_silica_eV": -0.785, "slab_gap_eV": 4.26, "highest_filled_state_shares": {"O": 0.95, "Si": 0.05, "Hf": 0.0, "Ba": 0.01, "Sc": 0.0}, "lowest_empty_state_shares": {"O": 0.5, "Si": 0.05, "Hf": 0.08, "Ba": 0.11, "Sc": 0.25}, "threshold_shift_V": -0.567, "largest_force_left_eV_per_angstrom": 0.261, "dopants": {"Ba": {"effective_coordination_number": 5.46, "oxygen_bond_angstrom": 2.729, "share_of_its_oxygens_on_Si": 0.52, "share_of_its_oxygens_on_Hf": 0.43}, "Sc": {"effective_coordination_number": 4.44, "oxygen_bond_angstrom": 2.04, "share_of_its_oxygens_on_Si": 0.38, "share_of_its_oxygens_on_Hf": 0.56}}, "Si_O_Si_bridges": 42, "oxygens_on_one_Si": 11, "O_O_bonds": 0}, "structure_from_the_learned_potentials": {"cell_angstrom": [10.5, 10.5, 29.0], "elements": "O O O O Si O O Si O Si O Si O O O O O Si Si O O Si Si Si O Si O O O Si O O O Si Si O O O Si O Si O O Si O Si O O Si O O O O O Si O O O O O O Si O Si Si O O O Si O O Si O O Hf O O O O O Hf O Hf Hf O O O Hf Hf O Hf Hf O O Hf Hf O O O O O O O O O Hf O O Hf Hf O O O O O O O Hf O O O Hf Hf Hf O Hf Hf O O O Hf O O O Hf O O O Hf O Hf O Hf O O O O O O O Ba Sc O Sc Ba Sc O Sc O Ba Ba O", "tags": "111010101100111010101010011111110101000001110000000000011001110011110001112212122212112122222111111122121221212212112121112111222212211221112122111111111111111111", "positions_angstrom": [[3.167, 5.114, 11.786], [7.682, 8.172, 9.752], [9.752, 1.823, 12.069], [5.884, 2.443, 5.56], [0.682, 1.413, 11.484], [0.564, 1.267, 5.475], [7.32, 1.581, 12.489], [8.22, 1.629, 8.36], [9.0, 6.008, 9.299], [4.122, 4.999, 10.51], [4.979, 0.571, 7.326], [3.121, 4.092, 7.743], [7.086, 8.366, 14.044], [0.33, 8.021, 10.316], [1.33, 7.992, 12.936], [8.508, 2.124, 5.321], [9.287, 8.678, 12.473], [9.2, 8.319, 5.938], [1.546, 7.757, 8.992], [8.0, 7.351, 5.332], [5.647, 1.027, 9.838], [5.835, 0.018, 8.579], [8.609, 7.896, 13.801], [1.862, 1.843, 8.838], [3.276, 1.653, 5.692], [4.413, 7.666, 9.168], [8.286, 2.053, 9.94], [3.312, 4.895, 9.111], [10.409, 5.578, 11.503], [10.342, 6.311, 10.082], [8.302, 4.014, 11.904], [1.095, 6.19, 9.063], [7.012, 6.582, 7.609], [9.337, 5.021, 12.66], [3.934, 6.487, 6.23], [2.926, 8.168, 9.692], [9.583, 1.3, 7.557], [5.411, 6.386, 5.536], [4.66, 1.943, 6.51], [0.157, 7.94, 5.288], [6.974, 6.236, 6.007], [0.84, 10.298, 11.694], [3.187, 1.855, 9.75], [8.337, 2.401, 11.545], [1.915, 0.639, 7.746], [9.534, 1.0, 5.954], [1.792, 3.168, 7.875], [2.84, 7.321, 5.371], [8.152, 7.243, 8.569], [7.395, 0.229, 8.172], [2.162, 9.77, 5.485], [4.149, 7.168, 7.672], [7.429, 4.682, 5.689], [3.195, 5.057, 6.455], [1.643, 8.293, 5.868], [4.444, 1.286, 12.071], [4.909, 6.494, 10.206], [9.048, 9.944, 5.687], [7.467, 2.858, 7.602], [8.595, 6.292, 13.392], [4.988, 3.594, 10.632], [9.356, 9.594, 16.195], [4.41, 3.12, 7.599], [1.981, 0.748, 6.101], [4.545, 1.98, 10.66], [0.649, 1.705, 9.885], [5.289, 9.056, 9.096], [1.734, 2.304, 12.305], [7.337, 3.072, 5.994], [9.196, 7.953, 7.541], [1.437, 8.235, 7.465], [0.38, 8.766, 11.979], [0.358, 2.971, 16.225], [0.492, 8.66, 20.097], [2.328, 0.464, 23.284], [0.575, 6.863, 23.708], [5.89, 0.921, 18.001], [2.331, 9.711, 21.699], [7.697, 8.55, 19.956], [5.828, 9.718, 21.696], [9.327, 0.466, 23.282], [5.828, 7.191, 21.897], [9.399, 9.969, 19.525], [5.828, 0.468, 23.28], [2.869, 3.871, 14.562], [7.601, 0.57, 19.851], [5.828, 1.941, 21.89], [7.56, 2.085, 18.451], [7.579, 8.305, 22.18], [7.578, 4.423, 23.653], [5.828, 5.718, 23.285], [0.579, 3.051, 22.182], [4.079, 4.422, 23.656], [0.544, 3.312, 20.121], [7.636, 7.228, 18.21], [0.823, 1.415, 17.358], [4.589, 8.061, 15.926], [7.786, 5.813, 19.612], [3.276, 5.897, 16.812], [2.419, 3.39, 18.063], [0.578, 4.421, 23.653], [9.328, 7.186, 21.887], [5.623, 0.561, 14.886], [7.581, 6.865, 23.707], [9.07, 8.869, 17.666], [7.579, 3.055, 22.179], [2.328, 7.184, 21.894], [7.723, 3.332, 15.244], [4.077, 8.303, 22.184], [9.494, 4.601, 19.613], [7.578, 9.673, 23.655], [0.576, 9.67, 23.65], [7.5, 3.281, 20.058], [2.328, 1.934, 21.892], [3.943, 0.478, 19.582], [4.243, 8.485, 19.95], [4.076, 6.864, 23.712], [5.744, 4.752, 19.528], [9.329, 1.937, 21.892], [10.302, 4.331, 13.724], [4.133, 3.272, 20.05], [2.216, 4.641, 19.624], [4.077, 3.054, 22.181], [4.16, 7.36, 17.92], [0.31, 10.326, 16.159], [2.305, 9.569, 19.578], [2.328, 5.714, 23.285], [5.827, 4.469, 21.698], [4.077, 1.614, 23.708], [4.079, 9.672, 23.657], [4.108, 2.029, 18.338], [7.577, 1.615, 23.705], [9.326, 9.714, 21.697], [0.913, 0.475, 19.175], [5.86, 9.933, 19.532], [9.329, 4.464, 21.696], [0.578, 1.612, 23.711], [0.582, 5.697, 19.175], [9.345, 4.454, 16.015], [3.909, 5.796, 19.49], [9.328, 5.717, 23.279], [8.197, 6.103, 16.601], [0.579, 8.3, 22.179], [2.33, 4.463, 21.7], [8.898, 3.724, 17.892], [8.094, 10.47, 15.68], [2.509, 8.52, 17.932], [6.122, 8.72, 17.868], [5.736, 3.431, 17.978], [2.82, 1.162, 16.978], [3.211, 1.121, 14.199], [7.301, 1.528, 14.532], [9.28, 1.054, 18.059], [1.995, 4.407, 16.296], [1.73, 7.816, 15.51], [6.066, 9.336, 15.733], [9.51, 8.335, 15.096], [1.844, 4.195, 12.956], [5.896, 6.175, 17.994], [6.63, 9.558, 11.608], [5.686, 5.246, 15.548], [0.485, 5.618, 16.01]]}, "structure_after_r2SCAN": {"cell_angstrom": [10.5, 10.5, 29.0], "elements": "O O O O Si O O Si O Si O Si O O O O O Si Si O O Si Si Si O Si O O O Si O O O Si Si O O O Si O Si O O Si O Si O O Si O O O O O Si O O O O O O Si O Si Si O O O Si O O Si O O Hf O O O O O Hf O Hf Hf O O O Hf Hf O Hf Hf O O Hf Hf O O O O O O O O O Hf O O Hf Hf O O O O O O O Hf O O O Hf Hf Hf O Hf Hf O O O Hf O O O Hf O O O Hf O Hf O Hf O O O O O O O Ba Sc O Sc Ba Sc O Sc O Ba Ba O", "tags": "111010101100111010101010011111110101000001110000000000011001110011110001112212122212112122222111111122121221212212112121112111222212211221112122111111111111111111", "positions_angstrom": [[3.207, 5.11, 11.819], [7.666, 8.141, 9.76], [9.786, 1.62, 12.081], [5.884, 2.443, 5.56], [0.762, 1.348, 11.478], [0.564, 1.267, 5.475], [7.345, 1.47, 12.35], [8.22, 1.629, 8.36], [9.017, 5.992, 9.235], [4.14, 4.966, 10.53], [4.979, 0.571, 7.326], [3.121, 4.092, 7.743], [7.506, 8.257, 13.929], [0.435, 7.914, 10.196], [1.72, 8.006, 12.693], [8.508, 2.124, 5.321], [9.575, 8.505, 12.292], [9.2, 8.319, 5.938], [1.62, 7.665, 8.936], [8.0, 7.351, 5.332], [5.711, 1.088, 9.772], [5.835, 0.018, 8.579], [8.975, 7.714, 13.61], [1.862, 1.843, 8.838], [3.276, 1.653, 5.692], [4.465, 7.632, 9.174], [8.389, 2.029, 9.899], [3.337, 4.862, 9.129], [10.532, 5.434, 11.315], [10.412, 6.216, 9.938], [8.374, 3.898, 11.787], [1.135, 6.103, 8.883], [7.012, 6.582, 7.609], [9.509, 4.844, 12.461], [3.934, 6.487, 6.23], [2.964, 8.078, 9.689], [9.583, 1.3, 7.557], [5.411, 6.386, 5.536], [4.66, 1.943, 6.51], [0.157, 7.94, 5.288], [6.974, 6.236, 6.007], [0.975, 10.233, 11.467], [3.207, 1.829, 9.722], [8.419, 2.28, 11.49], [1.915, 0.639, 7.746], [9.534, 1.0, 5.954], [1.792, 3.168, 7.875], [2.84, 7.321, 5.371], [8.152, 7.243, 8.569], [7.395, 0.229, 8.172], [2.162, 9.77, 5.485], [4.149, 7.168, 7.672], [7.429, 4.682, 5.689], [3.195, 5.057, 6.455], [1.643, 8.293, 5.868], [4.515, 1.062, 11.936], [4.958, 6.445, 10.199], [9.048, 9.944, 5.687], [7.467, 2.858, 7.602], [8.825, 6.112, 13.228], [4.981, 3.544, 10.689], [10.052, 9.268, 15.94], [4.41, 3.12, 7.599], [1.981, 0.748, 6.101], [4.569, 1.926, 10.622], [0.672, 1.794, 9.91], [5.288, 9.058, 9.1], [1.826, 2.15, 12.349], [7.337, 3.072, 5.994], [9.196, 7.953, 7.541], [1.437, 8.235, 7.465], [0.641, 8.692, 11.81], [1.211, 2.445, 15.855], [1.335, 7.945, 19.649], [3.181, -0.264, 22.825], [1.428, 6.135, 23.25], [6.674, 0.127, 17.491], [3.184, 8.983, 21.241], [8.512, 7.839, 19.557], [6.682, 8.99, 21.238], [10.18, -0.262, 22.823], [6.681, 6.463, 21.438], [10.281, 9.334, 19.155], [6.681, -0.26, 22.822], [3.628, 3.335, 14.278], [8.401, -0.119, 19.38], [6.681, 1.213, 21.432], [8.374, 1.378, 17.969], [8.432, 7.577, 21.721], [8.432, 3.695, 23.195], [6.681, 4.99, 22.826], [1.432, 2.323, 21.723], [4.932, 3.694, 23.198], [1.389, 2.581, 19.623], [8.482, 6.583, 17.816], [1.634, 0.969, 17.196], [5.158, 7.744, 15.66], [8.634, 5.111, 19.17], [4.188, 5.295, 16.371], [3.268, 2.646, 17.625], [1.431, 3.693, 23.195], [10.182, 6.458, 21.429], [6.148, 0.281, 14.653], [8.434, 6.137, 23.248], [9.842, 8.374, 17.33], [8.432, 2.327, 21.721], [3.181, 6.456, 21.435], [8.421, 2.87, 14.992], [4.93, 7.575, 21.725], [10.329, 3.89, 19.122], [8.431, 8.945, 23.196], [1.43, 8.942, 23.192], [8.345, 2.566, 19.586], [3.181, 1.206, 21.434], [4.83, -0.221, 19.23], [5.077, 7.775, 19.505], [4.929, 6.136, 23.253], [6.621, 4.052, 19.048], [10.182, 1.209, 21.434], [10.432, 4.001, 13.433], [4.958, 2.556, 19.596], [3.106, 3.918, 19.189], [4.93, 2.326, 21.723], [4.995, 6.749, 17.514], [1.044, 9.923, 15.835], [3.134, 8.904, 19.141], [3.181, 4.986, 22.827], [6.68, 3.741, 21.24], [4.93, 0.886, 23.249], [4.932, 8.944, 23.198], [4.946, 1.273, 17.934], [8.43, 0.887, 23.247], [10.179, 8.986, 21.238], [1.72, -0.185, 18.909], [6.713, 9.216, 19.136], [10.182, 3.735, 21.237], [1.431, 0.884, 23.253], [1.467, 4.862, 18.474], [10.16, 3.858, 15.558], [4.775, 5.068, 19.028], [10.181, 4.989, 22.821], [9.348, 5.529, 16.323], [1.432, 7.572, 21.72], [3.183, 3.735, 21.242], [9.702, 3.012, 17.446], [8.772, 10.221, 15.571], [3.238, 7.725, 17.599], [6.933, 8.005, 17.485], [6.563, 2.686, 17.544], [3.537, 0.311, 16.79], [3.423, 0.72, 14.044], [7.872, 1.116, 14.296], [10.176, 0.469, 17.773], [2.86, 3.891, 15.977], [2.397, 7.397, 15.155], [6.571, 9.099, 15.652], [10.017, 8.029, 14.817], [2.143, 4.013, 13.122], [6.772, 5.485, 17.497], [6.596, 9.488, 11.655], [6.326, 4.56, 15.04], [1.503, 4.952, 15.015]]}, "run_times": ["melt and quench of 2 cells with the learned potential PET-MAD, 64 runs (162 atoms): 1,989 to 7,762 s each on 4 vCPUs (AMD EPYC, Intel Xeon).", "r²SCAN relaxation, 128 runs (162 atoms): 109 to 644 s each on 16 vCPUs (AMD EPYC, Intel Xeon).", "HSE06 single point, 4 runs (162 atoms): 524 to 730 s each on 16 vCPUs (AMD EPYC)."]}